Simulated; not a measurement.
{"formula": "Sc8PdAu2", "space_group": "C2/m", "property": "Mössbauer parameters", "of": {"nucleus": "197Au"}, "method": {"name": "r²SCAN", "program": "dft", "known_error": "Those of linear gold(I) were 11 to 38% too small, and those of square-planar gold(III) up to 1.9 mm/s off, most of all where the measured one is near zero. These runs use the DFT code's usual PAW data, as the ground state did."}, "notes": ["The hyperfine field rests on the calculated magnetic order, leaves out its orbital and dipolar parts, which can be as large, and isn't given as a value. It has hardly been tested at this nucleus, and may be several times off.", "Spin–orbit coupling is left out, which can move the gradients at and beside Au. In our tests it moved some heavy elements' by next to nothing, and Bi's in Bi₂Se₃ by over half.", "The gradients are those of the magnetic state, whose order, uneven filling of the orbitals or slight distortion can give a site a gradient or an asymmetry that the structure's symmetry forbids.", "The line was fitted to shifts from −1.47 to +2.45 mm/s, so one outside that range may be further off."], "caution": "The crystal's structure or ground state is in some doubt; see the notes after the results.", "values": {"sites": {"Au": {"isomer_shift_mm_per_s": null, "quadrupole_splitting_mm_per_s": -2.01, "Vzz_1e21_V_per_m2": -18.6, "asymmetry": 0.33, "Vzz_axis": "along b", "contact_hyperfine_field_T": null}}}, "structure": {"cell": {"a": 16.133, "b": 4.792, "c": 6.447, "beta": 108.37}, "sites": [["Sc", "4i", 0.093, 0, 0.4489], ["Sc", "4i", 0.1639, 0, 0.9621], ["Sc", "4i", 0.3026, 0, 0.7009], ["Sc", "4i", 0.474, 0, 0.2226], ["Pd", "2a", 0, 0, 0], ["Au", "4i", 0.3163, 0, 0.2941]], "relaxed_in": "r²SCAN", "starting_structure": "a guess, made by putting other elements into a known structure and scaling its cell"}, "ground_state": {"method": "r²SCAN", "program": "dft", "energy_above_hull_meV_per_atom": 36, "magnetic_order": "antiferromagnetic", "kind_of_order_is_decided_in_this_method": false}, "notes_on_the_results": {"notes": ["The parameters are for atoms at rest. Velocities are for the γ ray of 77.3 keV. The splitting has the sign of eQVzz, for the ground level's tabulated quadrupole moment Q of +547 mb (Stone, IAEA, INDC(NDS)-0833, 2021).", "At Au the isomer shift comes out as +6.23 mm/s.", "At Au the calculation gives a contact hyperfine field of size 0.9 T.", "By Löwdin's projections in the DFT code, Au's d orbitals hold 9.48 electrons, and dxy + dx²−y² − (dxz + dyz)/2 − dz² is 0.00, with z along the axis of Vzz. These counts move charge from anions to cations, so they compare only between sites with like neighbours, and to about 0.03 electron. A positive imbalance makes Vzz more positive, but uneven p orbitals, which aren't counted, often outweigh it.", "The isomer shift is against a source in Pt, from the density at the nucleus by a straight line that is fitted to the measured shifts of 12 sites. It misses those by nearly a fifth of their range, so the shift isn't given as a value.", "The remaining notes are on the crystal's structure and ground state.", "The magnetic order is undecided, since the lowest states are too close to rank with confidence. DFT often gives a metal weak moments that the real one lacks, so this one's may not be real."]}, "run_times": {"this_property": ["r²SCAN single point with electric field gradients (22 atoms, 432 k-points, spin-polarised): 4.7 min on 16 vCPUs (Intel Xeon).", "r²SCAN single point with electric field gradients on a coarser k-mesh as a check (22 atoms, 168 k-points, spin-polarised): 58 s on 16 vCPUs (Intel Xeon).", "r²SCAN single point (22 atoms, 192 k-points, spin-polarised): 2.6 min on 16 vCPUs (Intel Xeon).", "Together these used 2.2 vCPU-hours."]}}